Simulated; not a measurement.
{"material": "amorphous SiO₂/largely crystalline HfO₂ with an oxide layer of 50% Ga and 50% Zr", "family": "dipole layers between amorphous silica and largely crystalline hafnia", "design": {"dopant": "Zr", "codopant": "Ga", "share": 50}, "added_cations_1e14_per_cm2": {"Ga": 3.63, "Zr": 3.63}, "method": "Learned potentials made this structure. NEP89 quenched the two films, and PET-MAD relaxed them, and then, with every mass set to 25 u, melted the middle of the stack at 5000 K, held it at 3200 K for 4.5 ps, cooled it to 1400 K in 9 ps and then to 100 K, and relaxed it. r²SCAN at 500 eV (PAW, Γ point, dipole correction) then relaxed it for up to 12 steps, towards 0.12 eV/Å. Atoms tagged 0 stayed where the potentials put them, and those tagged 2 moved as one body. The undoped stacks' and crystalline oxides' values were calculated beforehand in the DFT code, with the same PAW files. A threshold shift is the vacuum step of a blank, which is the same stack with a layer of HfO₂, less this stack's.", "check_against_measurements": "This method missed its check: for six elements, differences between mean shifts were 0.32 V off, where 0.25 was allowed and predicting no change gives 0.44. That supports a large change's direction, and not its size. The other quantities are unchecked. No measured shift was compared for Ga. No measured shift was compared for Zr.", "limits": "There is no silicon channel, gate metal or fixed charge, and the layer was put at the interface by hand. The potentials have no explicit long-range electrostatics. PET-MAD's energies favour large dipoles more than r²SCAN's do, so it probably exaggerates differences between layers. The slab's free faces can set its gap. The melt's height is fixed by an assumed volume for each oxide, which the added thickness mostly repeats.", "note": "This is one small glass. Its step scatters from glass to glass by 0.6 to 1.2 V, depending on the layer, so only the mean of many is a prediction. A state's shares are as the DFT code divides it among the atoms, and another division would give other shares.", "zero_of_the_shifts": "The blank only adds HfO₂ to HfO₂, which should shift nothing, yet its vacuum step lies 0.26 ± 0.05 V from that of the stack with no layer, for an unknown cause. So the zero of these shifts is unsure by about that much, and those from the blank were mostly more negative than the measured ones.", "threshold_shift_of_all_cells_V": {"mean": 0.006, "standard_error": 0.062, "cells": 125, "mean_from_the_stack_with_no_layer": 0.278}, "r2SCAN": {"vacuum_step_hafnia_less_silica_eV": -1.337, "slab_gap_eV": 4.208, "highest_filled_state_shares": {"Si": 0.0, "O": 0.94, "Hf": 0.06, "Ga": 0.0, "Zr": 0.0}, "lowest_empty_state_shares": {"Si": 0.0, "O": 0.39, "Hf": 0.57, "Ga": 0.0, "Zr": 0.04}, "threshold_shift_V": 0.486, "largest_force_left_eV_per_angstrom": 0.086, "dopants": {"Ga": {"effective_coordination_number": 4.0, "oxygen_bond_angstrom": 1.863, "share_of_its_oxygens_on_Si": 0.13, "share_of_its_oxygens_on_Hf": 0.73}, "Zr": {"effective_coordination_number": 5.42, "oxygen_bond_angstrom": 2.069, "share_of_its_oxygens_on_Si": 0.18, "share_of_its_oxygens_on_Hf": 0.77}}, "Si_O_Si_bridges": 44, "oxygens_on_one_Si": 8, "O_O_bonds": 0}, "structure_from_the_learned_potentials": {"cell_angstrom": [10.5, 10.5, 29.0], "elements": "Si O Si O O O O O O Si O O O O Si Si O Si O Si O O O O Si O Si Si O O Si O O Si Si Si O O O Si O Si O O O Si Si Si Si O O O O O O O O O O O Si Si O O Si O O Si O O O O O O O Hf Hf O O Hf O O O Hf O O Hf O Hf O O Hf O Hf O O Hf Hf O O Hf O O Hf O O O O Hf Hf Hf O O O O O Hf O Hf O O O O O O O O Hf Hf O O O Hf Hf Hf O O O O O O Hf Hf O Ga Ga O O O O O Zr O O Ga O Zr O Zr O O O Zr Ga O O", "tags": "0001010000110101000111100111100111110110010100100001100100011101111000111121211111212121212121111122121121212222111221222221121112212212122212221111111111111111111111", "positions_angstrom": [[9.522, 5.212, 6.555], [1.116, 10.161, 7.765], [8.882, 2.516, 6.548], [9.476, 9.06, 15.663], [2.77, 6.05, 5.722], [2.382, 0.449, 13.805], [8.828, 3.955, 5.771], [6.67, 3.954, 9.121], [2.35, 8.626, 5.84], [1.227, 9.735, 6.176], [4.542, 4.113, 16.676], [8.379, 7.344, 10.207], [7.623, 1.512, 6.281], [4.213, 8.505, 9.93], [9.323, 7.994, 6.495], [3.399, 4.52, 9.325], [2.025, 3.406, 5.46], [4.542, 7.228, 9.006], [2.175, 1.933, 7.511], [3.419, 9.771, 10.54], [8.49, 1.32, 10.638], [0.214, 1.306, 9.326], [2.157, 4.522, 13.273], [5.944, 7.46, 8.187], [6.15, 8.318, 6.807], [4.497, 10.172, 11.674], [7.736, 7.25, 11.707], [9.724, 8.02, 9.603], [2.955, 0.499, 9.566], [8.635, 5.38, 7.922], [1.447, 2.0, 6.053], [6.186, 7.775, 11.574], [6.078, 2.1, 11.014], [5.717, 9.215, 12.218], [9.174, 4.69, 11.908], [1.797, 5.286, 11.873], [1.71, 0.561, 5.333], [4.219, 3.167, 9.596], [6.929, 7.839, 15.464], [3.375, 7.465, 6.291], [9.518, 6.581, 5.712], [7.28, 1.269, 11.73], [7.717, 8.217, 6.387], [4.378, 5.782, 9.66], [3.365, 7.484, 7.916], [2.111, 4.739, 6.436], [1.302, 8.043, 11.751], [8.258, 4.146, 8.898], [6.875, 0.624, 7.447], [3.033, 4.495, 7.732], [9.944, 7.774, 8.001], [7.534, 1.916, 13.164], [0.155, 5.448, 12.088], [5.924, 9.937, 6.899], [8.842, 2.826, 8.146], [9.701, 9.569, 10.013], [4.935, 7.755, 5.836], [0.576, 4.932, 6.935], [10.242, 9.147, 5.806], [0.63, 8.513, 13.139], [9.248, 0.5, 9.469], [5.747, 2.673, 9.549], [5.98, 1.523, 8.439], [0.463, 7.464, 10.47], [5.394, 7.933, 15.045], [9.023, 4.187, 10.364], [6.96, 10.21, 11.997], [1.67, 0.915, 8.663], [10.326, 1.927, 6.176], [8.086, 10.448, 8.292], [2.198, 4.59, 10.452], [4.5, 8.74, 16.172], [9.345, 3.245, 18.304], [10.19, 0.318, 18.066], [1.373, 4.58, 23.663], [10.108, 1.879, 19.45], [8.378, 6.025, 22.133], [8.436, 8.085, 12.879], [3.035, 0.95, 17.944], [1.578, 9.908, 18.377], [3.534, 9.052, 18.574], [1.416, 0.903, 20.005], [6.621, 2.189, 21.657], [10.308, 7.132, 19.391], [1.366, 2.136, 23.6], [6.573, 9.365, 18.171], [3.122, 3.432, 23.239], [1.445, 6.046, 20.041], [6.623, 3.439, 23.243], [1.386, 3.188, 18.874], [4.876, 9.83, 23.659], [3.079, 2.203, 19.511], [10.12, 7.432, 21.642], [2.903, 7.38, 19.547], [8.23, 1.23, 19.935], [1.285, 7.743, 17.875], [8.519, 9.894, 17.203], [2.658, 7.643, 16.382], [6.626, 10.159, 21.846], [8.379, 9.837, 23.657], [6.435, 2.26, 19.548], [3.126, 4.903, 21.847], [7.202, 3.573, 15.855], [7.032, 7.596, 19.351], [10.122, 10.158, 21.836], [6.816, 6.307, 17.838], [3.121, 2.182, 21.652], [8.43, 6.311, 20.045], [4.876, 0.773, 22.137], [10.126, 8.686, 23.225], [1.374, 0.77, 22.125], [10.114, 2.186, 21.646], [9.414, 3.803, 13.27], [4.84, 0.986, 20.008], [10.054, 5.659, 17.889], [8.374, 2.144, 23.609], [4.876, 6.021, 22.136], [4.9, 0.923, 15.654], [3.127, 8.684, 23.23], [6.636, 7.437, 21.651], [3.129, 7.43, 21.647], [3.128, 10.155, 21.839], [4.87, 4.582, 23.667], [1.8, 6.431, 15.106], [9.782, 3.767, 15.921], [1.375, 7.389, 23.595], [8.844, 8.447, 18.756], [8.265, 4.678, 17.268], [0.255, 4.976, 14.56], [8.385, 7.393, 23.608], [6.625, 4.91, 21.854], [4.952, 6.587, 19.904], [8.374, 0.777, 22.131], [1.375, 6.016, 22.129], [3.388, 4.779, 15.038], [4.869, 2.139, 23.613], [5.892, 1.647, 17.748], [4.881, 7.39, 23.606], [8.375, 4.587, 23.664], [10.124, 4.904, 21.843], [4.56, 3.593, 19.551], [6.631, 8.687, 23.235], [10.121, 3.433, 23.235], [1.377, 9.83, 23.65], [0.582, 4.11, 17.497], [3.72, 1.384, 14.352], [1.264, 8.716, 19.988], [9.326, 6.171, 15.082], [4.485, 6.547, 15.006], [2.358, 6.804, 11.982], [1.797, 9.539, 16.234], [0.773, 10.005, 14.506], [7.955, 0.922, 16.155], [3.454, 6.331, 17.777], [5.613, 2.643, 16.113], [7.896, 5.67, 12.13], [5.105, 5.142, 18.349], [10.204, 1.114, 14.469], [4.84, 10.353, 17.534], [6.904, 3.984, 18.636], [1.725, 4.112, 15.986], [2.047, 9.354, 11.22], [8.638, 2.266, 14.775], [8.581, 7.763, 14.649], [5.249, 8.851, 13.716], [4.312, 3.089, 14.358]]}, "structure_after_r2SCAN": {"cell_angstrom": [10.5, 10.5, 29.0], "elements": "Si O Si O O O O O O Si O O O O Si Si O Si O Si O O O O Si O Si Si O O Si O O Si Si Si O O O Si O Si O O O Si Si Si Si O O O O O O O O O O O Si Si O O Si O O Si O O O O O O O Hf Hf O O Hf O O O Hf O O Hf O Hf O O Hf O Hf O O Hf Hf O O Hf O O Hf O O O O Hf Hf Hf O O O O O Hf O Hf O O O O O O O O Hf Hf O O O Hf Hf Hf O O O O O O Hf Hf O Ga Ga O O O O O Zr O O Ga O Zr O Zr O O O Zr Ga O O", "tags": "0001010000110101000111100111100111110110010100100001100100011101111000111121211111212121212121111122121121212222111221222221121112212212122212221111111111111111111111", "positions_angstrom": [[9.522, 5.212, 6.555], [1.116, 10.161, 7.765], [8.882, 2.516, 6.548], [9.455, 8.826, 15.465], [2.77, 6.05, 5.722], [2.322, 0.232, 13.589], [8.828, 3.955, 5.771], [6.67, 3.954, 9.121], [2.35, 8.626, 5.84], [1.227, 9.735, 6.176], [4.531, 3.779, 16.406], [8.326, 7.254, 10.103], [7.623, 1.512, 6.281], [4.272, 8.563, 9.893], [9.323, 7.994, 6.495], [3.391, 4.508, 9.303], [2.025, 3.406, 5.46], [4.542, 7.228, 9.006], [2.175, 1.933, 7.511], [3.372, 9.749, 10.533], [8.488, 1.273, 10.631], [0.206, 1.266, 9.334], [2.162, 4.252, 13.064], [5.944, 7.46, 8.187], [6.15, 8.318, 6.807], [4.387, 10.1, 11.756], [7.67, 7.118, 11.585], [9.684, 7.961, 9.586], [2.932, 0.514, 9.604], [8.635, 5.38, 7.922], [1.447, 2.0, 6.053], [6.106, 7.58, 11.405], [6.062, 2.061, 10.99], [5.659, 9.039, 12.044], [9.136, 4.575, 11.856], [1.76, 5.141, 11.774], [1.71, 0.561, 5.333], [4.226, 3.173, 9.59], [6.928, 7.522, 15.272], [3.375, 7.465, 6.291], [9.518, 6.581, 5.712], [7.215, 1.106, 11.627], [7.717, 8.217, 6.387], [4.336, 5.79, 9.671], [3.365, 7.484, 7.916], [2.111, 4.739, 6.436], [1.281, 7.875, 11.644], [8.258, 4.146, 8.898], [6.875, 0.624, 7.447], [3.033, 4.495, 7.732], [9.944, 7.774, 8.001], [7.397, 1.557, 13.139], [0.128, 5.316, 12.093], [5.924, 9.937, 6.899], [8.842, 2.826, 8.146], [9.682, 9.504, 10.027], [4.935, 7.755, 5.836], [0.576, 4.932, 6.935], [10.242, 9.147, 5.806], [0.578, 8.303, 13.015], [9.251, 0.445, 9.472], [5.747, 2.673, 9.54], [5.98, 1.523, 8.439], [0.404, 7.303, 10.4], [5.404, 7.629, 14.827], [9.066, 4.138, 10.308], [6.861, 10.025, 11.624], [1.67, 0.915, 8.663], [10.326, 1.927, 6.176], [8.086, 10.448, 8.292], [2.116, 4.509, 10.324], [4.494, 8.417, 15.945], [9.315, 2.957, 18.1], [10.197, 0.008, 17.788], [1.35, 4.213, 23.347], [10.093, 1.547, 19.161], [8.355, 5.658, 21.817], [8.347, 7.994, 12.734], [3.018, 0.632, 17.639], [1.575, 9.59, 18.098], [3.519, 8.731, 18.31], [1.414, 0.566, 19.708], [6.598, 1.822, 21.341], [10.292, 6.824, 19.099], [1.343, 1.769, 23.284], [6.544, 9.069, 17.924], [3.098, 3.065, 22.923], [1.424, 5.706, 19.731], [6.6, 3.072, 22.928], [1.37, 2.838, 18.589], [4.853, 9.464, 23.344], [3.071, 1.866, 19.213], [10.097, 7.065, 21.326], [2.883, 7.046, 19.244], [8.209, 0.86, 19.608], [1.281, 7.428, 17.596], [8.489, 9.618, 17.006], [2.654, 7.342, 16.108], [6.603, 9.792, 21.53], [8.356, 9.47, 23.341], [6.426, 1.921, 19.241], [3.103, 4.536, 21.532], [7.175, 3.324, 15.651], [7.005, 7.274, 19.07], [10.099, 9.791, 21.52], [6.776, 5.992, 17.556], [3.098, 1.815, 21.336], [8.404, 5.966, 19.728], [4.853, 0.406, 21.821], [10.103, 8.319, 22.91], [1.35, 0.403, 21.809], [10.092, 1.819, 21.33], [9.328, 3.573, 13.11], [4.823, 0.632, 19.688], [10.056, 5.362, 17.619], [8.351, 1.777, 23.293], [4.853, 5.654, 21.82], [4.92, 0.591, 15.332], [3.104, 8.317, 22.914], [6.613, 7.07, 21.335], [3.106, 7.063, 21.331], [3.105, 9.788, 21.523], [4.847, 4.216, 23.352], [1.796, 6.146, 14.841], [9.774, 3.502, 15.731], [1.352, 7.022, 23.279], [8.818, 8.132, 18.497], [8.239, 4.402, 17.067], [0.255, 4.728, 14.388], [8.362, 7.026, 23.292], [6.602, 4.543, 21.538], [4.926, 6.24, 19.612], [8.351, 0.41, 21.815], [1.352, 5.65, 21.813], [3.399, 4.468, 14.802], [4.846, 1.772, 23.297], [5.827, 1.366, 17.451], [4.858, 7.023, 23.29], [8.352, 4.22, 23.348], [10.102, 4.537, 21.527], [4.537, 3.26, 19.275], [6.608, 8.32, 22.92], [10.098, 3.066, 22.919], [1.354, 9.464, 23.334], [0.569, 3.807, 17.257], [3.803, 1.041, 13.973], [1.247, 8.379, 19.706], [9.324, 5.927, 14.877], [4.491, 6.254, 14.723], [2.346, 6.65, 11.879], [1.802, 9.242, 15.987], [0.743, 9.815, 14.336], [7.955, 0.686, 16.01], [3.443, 6.007, 17.47], [5.6, 2.325, 15.791], [7.855, 5.554, 12.048], [5.088, 4.804, 18.074], [10.208, 0.939, 14.294], [4.816, 10.051, 17.265], [6.88, 3.679, 18.411], [1.731, 3.844, 15.762], [1.993, 9.19, 11.073], [8.616, 2.015, 14.635], [8.587, 7.522, 14.463], [5.294, 8.626, 13.552], [4.324, 2.784, 14.072]]}, "run_times": ["melt and quench of 2 cells with the learned potential PET-MAD, 64 runs (166 atoms): 2,154 to 4,766 s each on 4 vCPUs (AMD EPYC, Intel Xeon).", "r²SCAN relaxation, 128 runs (166 atoms): 99 to 749 s each on 16 vCPUs (AMD EPYC, Intel Xeon).", "HSE06 single point, 4 runs (166 atoms): 464 to 892 s each on 16 vCPUs (AMD EPYC, Intel Xeon)."]}